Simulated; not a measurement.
{"formula": "Ca2Ni3", "space_group": "Cmce", "property": "optical response and colour of a metal", "method": {"name": "r²SCAN", "program": "dft", "known_error": "In our tests on 21 metals, its reflectance near 633 nm missed the measured one by 4 percentage points in the median, but by 19 to 28 in copper, TiN and AuAl₂, and in an earlier test by 38 in VN."}, "notes": ["The spectrum is that of independent particles, without local fields or spin–orbit coupling. The free electrons' damping isn't calculated, but taken as 0.1 eV. The transitions between bands are smeared by 0.1 eV, and their lifetimes, which would smooth peaks and dips, are left out.", "A reflectance is a flat surface's at normal incidence, and the colour is that of its mirror reflection in daylight. They and ε are means over polarisations. The film is free-standing and has that mean ε, and the sunlight is AM1.5G. The sphere is far smaller than the wavelength, and a value for a range is a mean over photon energy.", "The lowest plasmon is taken as the first energy at which ε₁ rises through zero with an ε₂ under 2, or under 5 if that zero is sharp. The strongest peak of energy loss can lie far higher. Over 8 eV ε₁ often grazes zero, so the plasmon can be many eV wide, and another zero could have counted. Its energy hasn't been tested against measurement."], "structure": {"cell": {"a": 4.913, "b": 9.686, "c": 7.449}, "sites": [["Ca", "8f", 0, 0.158, 0.4048], ["Ni", "4a", 0, 0, 0], ["Ni", "8e", 0.25, 0.4144, 0.25]], "relaxed_in": "r²SCAN", "starting_structure": "a calculated one, made by putting other elements into a structure from the Materials Project or the Crystallography Open Database and relaxing it with the learned potential PET-OMat"}, "values": {"unscreened_plasma_energy_of_free_electrons_eV": 2.83, "least_unscreened_plasma_energy_over_polarisations_eV": 2.0, "polarisation_of_plasmon_and_onset": "along a", "lowest_plasmon_eV": 8.41, "interband_onset_eV": null, "reflectance_percent": {"450 nm": 54, "550 nm": 54, "633 nm": 56, "650 nm": 56}, "permittivity_at_633_nm": {"ε1": -1.2, "ε2": 19}, "interband_ε2": {"0.5 eV": 41, "0.75 eV": 44, "1 eV": 30, "1.25 eV": 20, "1.5 eV": 22, "2 eV": 18, "3 eV": 10, "5 eV": 4.9}, "plasmonic_quality_−ε1/ε2_at_633_nm": 0.06, "colour_CIELAB": {"L*": 79, "a*": 1, "b*": 1, "C*": 2}, "sunlight_absorbed_by_an_opaque_piece_percent": 44, "daylight_through_a_10_nm_film_percent": 27, "width_of_hyperbolic_range_eV": 0.0, "absorption_of_a_small_sphere_in_water_um2_per_um3": {"400 to 700 nm": 18, "700 to 1350 nm": 5.0}, "mean_interband_ε2_from_800_to_2500_nm": 31}, "ground_state": {"method": "r²SCAN", "program": "dft", "energy_above_hull_meV_per_atom": 9, "magnetic_order": "none"}, "notes_on_the_results": {"notes": ["The free electrons' plasma energy is 2.83 eV (3.5 along a, 2.0 along b and 2.8 along c). The plasmon is given for light polarised along a, where the crystal conducts best. With the transitions between bands, the lowest plasmon lies at 8.41 eV, where that polarisation's ε₁ rises through zero and ε₂, with the free electrons' part, is 0.89.", "For light polarised along a, the ε₂ of the transitions between bands is already over 1 at 0.3 eV, the lowest energy that is looked at, so no onset is given. A clear window, in which it stays under 1 just above the plasmon, is looked for only where the plasmon lies under 5 eV.", "At 633 nm, by axis, ε is −6.8 + 18i along a, 8.9 + 18i along b and −5.7 + 20i along c. Depending on the polarisation, it reflects 60% along a, 47% along b and 60% along c, a contrast of 13 points.", "The absorption of a small sphere of it in water has no strong, clear peak between 0.5 and 5 eV, but rises to 109 μm² per μm³ by 5 eV. The sphere's plasmon needs ε₁ near −3.5 and a small ε₂.", "From 0.40 eV to 2.91 eV, ε₁ is negative for one polarisation and positive for another, and that is the widest of several such stretches. But to count as hyperbolic it has to be larger in size than ε₂ in both, and no such range is 0.05 eV wide. Within that stretch it comes nearest at 1.04 eV, where ε is −23 + 35i along a, 12 + 13i along b and −9.7 + 36i along c."]}, "run_times": {"this_property": ["r²SCAN single point with independent-particle optics (10 atoms, 400 k-points, 200-point k-mesh for the optics, 179 bands, k·p interpolation between the k-points): 2.9 min on 4 vCPUs (AMD EPYC)."]}}